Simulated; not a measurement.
{"formula": "Rb2AgPa2Se6", "space_group": "C2/m", "property": "relaxed structure and formation energy", "method": {"name": "r²SCAN+rVV10", "program": "dft", "known_error": "On compounds of Pa to Cm in our tests, with or without rVV10, it missed over 50 measured formation enthalpies by 0.07 to 0.08 eV per atom and 147 volumes by 2.2% on average. Its competing phases and elements may have used any of our builds. Put on one zero, their energies agreed within 0.13 meV per atom in nine of ten, but about one magnetic run in fifty ended in another state."}, "notes": ["A learned potential took the relaxation's first steps, and DFT finished it. No distortion of lower symmetry was looked for, except any that an order of spins or orbitals brings, so the crystal may be unstable against one.", "The values with spin–orbit coupling rest on a further run, with no atom moved and the spins started along c. All the others leave it out. With Pa to Cm we haven't tested the coupling's effect on the formation energy against measurement, and it can differ much between functionals and between programs.", "The hull is built from a list of measured and predicted phases of these elements, in the same method. Most of those were relaxed by a learned potential and then loosely by DFT, which in a few left the potential's cell as it was.", "In our tests the cohesive energies of 22 transition metals missed by 0.4 eV per atom on average, and a compound carries its elements' errors in proportion.", "In our tests the cohesive energies of Th to Cm missed by up to 1 eV per atom.", "A label such as Se1 counts that element's sites, in the structure's order.", "The formation energy is relative to bcc Rb, fcc Ag, tetragonal Pa and trigonal Se.", "Our list of phases has no other structure of this formula, so none was compared.", "Few compounds of Pa have been made, so a missing competing phase is likelier than usual.", "A partly filled 5f shell has several states in r²SCAN, and a calculation can end in one that is up to 0.1 eV per atom above the lowest, with another gap and another ranking of the magnetic orders.", "The moments on protactinium are the spins alone, without the orbital moment, which opposes the spin and is usually as large or larger. The real moments on protactinium, and their order, may be quite different, or they may vanish.", "Protactinium has no stable isotope, so this crystal is radioactive.", "Its two gaps alone don't show whether spin–orbit coupling has inverted the bands.", "With spin–orbit coupling a gap in r²SCAN+rVV10 is usually too narrow, unless the bands are inverted, so it needn't be nearer the real one than the gap without.", "r²SCAN+rVV10 can choose the wrong magnetic order, or give one to a crystal that really has none."], "caution": "Some of these results are doubtful; see the notes after them.", "values": {"formation_energy_eV_per_atom": -1.388, "energy_above_hull_meV_per_atom": 66, "cohesive_energy_eV_per_atom": 4.55, "band_gap_eV": 0.45, "gap_is_direct": false, "least_direct_gap_eV": 0.48, "density_g_per_cm3": 5.67, "volume_Å3_per_atom": 32.32, "magnetic_order": "ferromagnetic", "kind_of_order_is_decided_in_this_method": false, "net_moment_μB_per_formula_unit": 1.0, "formation_energy_with_spin_orbit_eV_per_atom": -1.398, "band_gap_with_spin_orbit_eV": 0.29, "dimensions_of_bonding": 3, "is_polar": false, "nearest_neighbours_Å": {"Pa–Se": 2.8, "Ag–Se": 2.96, "Rb–Se": 3.4}, "neighbours": {"Rb": "6 Se (2 at 3.40, 2 at 3.42 and 2 at 3.43 Å)", "Ag": "6 Se (4 at 2.96 and 2 at 2.98 Å) [AgSe₆ octahedron, angles 86 to 94°]", "Pa": "6 Se (4 at 2.80 and 2 at 2.84 Å) [PaSe₆ octahedron, angles 84 to 93°]", "Se1": "2 Pa at 2.80 Å, 1 Ag at 2.98 Å and 2 Rb at 3.42 Å", "Se2": "2 Pa at 2.80 and 2.84 Å, 1 Ag at 2.96 Å and 2 Rb at 3.40 and 3.43 Å"}, "shortest_distances_of_other_pairs_Å": {"Rb–Rb": 3.93}, "lowest_mixture_of_other_formulas": [{"formula": "RbAgPaSe3", "space_group": "Cmcm", "share_of_atoms": 0.545, "formation_energy_eV_per_atom": -1.335, "structure_is_by_analogy": true}, {"formula": "RbPaSe3", "space_group": "Cmcm", "share_of_atoms": 0.455, "formation_energy_eV_per_atom": -1.597, "structure_is_from": "our own calculations"}], "energy_above_that_mixture_meV_per_atom": 66}, "structure": {"cell": {"a": 7.16, "b": 12.307, "c": 8.346, "beta": 104.78}, "sites": [["Rb", "4g", 0, 0.1595, 0], ["Ag", "2c", 0, 0, 0.5], ["Pa", "4h", 0, 0.3375, 0.5], ["Se", "4i", 0.2886, 0, 0.2977], ["Se", "8j", 0.2347, 0.1756, 0.6946]], "relaxed_in": "r²SCAN+rVV10", "before_relaxation": {"source": "a calculated one from the Alexandria database", "space_group": "C2/m", "cell": {"a": 7.101, "b": 12.821, "c": 8.5, "beta": 104.94}, "sites": [["Rb", "4g", 0, 0.1556, 0], ["Ag", "2c", 0, 0, 0.5], ["Pa", "4h", 0, 0.3359, 0.5], ["Se", "4i", 0.2827, 0, 0.3124], ["Se", "8j", 0.2377, 0.1821, 0.6952]]}}, "notes_on_the_results": {"notes": ["Through its 6 Se, Ag shares edges with 6 Pa. Through its 6 Se, Pa shares edges with 3 Ag and 3 Pa. That count leaves out Rb.", "The magnetic order is undecided, since the lowest states are too close to rank with confidence.", "The band gap is indirect, from the zone-boundary point k = (0, 1, 0.5) to a point near k = (0.17, 0.22, −0.43). Both edges of the gap belong to the majority spin. The least direct gap within one spin lies at a point near k = (0.14, 0.39, −0.39). r²SCAN puts the filled 5f levels of protactinium too high and the empty ones too low, so the real gap may be much wider than r²SCAN's. Here k is in the reciprocal axes of the conventional cell."]}, "run_times": {"relaxation_and_ground_state": ["The learned potential PET-MAD, first guess at the structure, which DFT may not use (11 atoms): 16 s on 4 vCPUs (AMD EPYC).", "r²SCAN+rVV10 single point (11 atoms, 30 k-points, spin-polarised): 74 s on 4 vCPUs (Intel Xeon).", "r²SCAN+rVV10 single point, 3 runs (spin-polarised): from 63 s (22 atoms, 30 k-points, light settings) to 4.5 min (22 atoms, 144 k-points) on 16 vCPUs (Intel Xeon), summing to 6.7 min.", "r²SCAN+rVV10 single point, 2 runs (22 atoms, 147 k-points, spin-polarised): 9.3 to 9.9 min each on 32 vCPUs (Intel Xeon).", "r²SCAN+rVV10 relaxation, 2 runs (spin-polarised): 3.6 min (11 atoms, 48 k-points, 10 steps) and 11 min (22 atoms, 144 k-points, 4 steps) on 16 vCPUs (Intel Xeon).", "r²SCAN+rVV10 relaxation, 2 runs (22 atoms, spin-polarised): 25 min (75 k-points, 6 steps) and 29 min (147 k-points, 7 steps) on 32 vCPUs (Intel Xeon).", "r²SCAN+rVV10 single point, 15 runs (spin-polarised): from 12 s (11 atoms, 4×4×4 k-mesh, light settings) to 92 s (22 atoms, 144 k-points) on 16 vCPUs (Intel Xeon), summing to 8.4 min.", "r²SCAN+rVV10 single point (11 atoms, 63 k-points, light settings): 14 s on 4 vCPUs (Intel Xeon).", "r²SCAN+rVV10 relaxation, 2 runs (22 atoms, spin-polarised): 1.9 min (32 k-points, 7 steps) and 2.7 min (75 k-points, 5 steps) on 16 vCPUs (Intel Xeon).", "r²SCAN+rVV10 single point with band energies, 3 runs (11 atoms, spin-polarised): from 20 s (32 k-points, bands at 18 k-points) to 62 s (108 k-points, bands at 139 k-points) on 16 vCPUs (Intel Xeon), summing to 1.9 min.", "r²SCAN+rVV10+SOC single point with band energies, 2 runs (11 atoms, 32 k-points): 39 s (bands at 18 k-points) and 57 s (with a search for the band edges over many further k-points) on 16 vCPUs (Intel Xeon).", "Together these used 49 vCPU-hours."]}}